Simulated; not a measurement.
{"formula": "CuIr2O6", "space_group": "P4_2/mnm", "property": "vacancy", "of": {"defect": "O vacancy", "site": ["O", "4f", 0.3095, 0.3095, 0], "charge": 0}, "method": {"name": "r²SCAN supercell, relaxed in a fixed cell", "program": "dft", "known_error": "In 25 pure metals the vacancy's energy was 0.3 eV from the measured one on average and up to 1.1 eV off, and O's in twelve oxides 0.8 eV and up to 1.9; no alloy or metallic compound was checked, and of magnetic compounds only two oxides, whose O vacancies were 0.3 and 0.9 eV too high."}, "notes": ["It is in an antiferromagnetic supercell of 108 atoms that repeats every 10.0 Å.", "In the compound the chemical potential of O is at most its element's, and wherever it is lower, the vacancy costs less by as much.", "An element's sites are numbered in the order in which the structure lists them.", "The values leave out spin–orbit coupling.", "The remaining notes are on the crystal's structure and ground state.", "Without a U, r²SCAN can turn an insulating oxide or halide with moments into a metal.", "r²SCAN can give a metal moments that are too large, or that the real one lacks, and can choose the wrong order."], "caution": "The crystal's structure or ground state is in some doubt; see the notes after the results.", "structure": {"cell": {"a": 4.479, "c": 9.284}, "sites": [["Cu", "2a", 0, 0, 0], ["Ir", "4e", 0, 0, 0.3327], ["O", "4f", 0.3095, 0.3095, 0], ["O", "8j", 0.3028, 0.3028, 0.3314]], "relaxed_in": "r²SCAN", "starting_structure": "a guess, made by putting other elements into another crystal's structure, and relaxing or resizing it with learned potentials"}, "values": {"formation_energy_with_its_atom_put_in_its_element_eV": 2.92, "the_same_with_no_atom_moved_eV": 3.14, "element_as": "O₂ molecules", "change_of_net_moment_muB": 0.0}, "ground_state": {"method": "r²SCAN", "program": "dft", "energy_above_hull_meV_per_atom": 0, "magnetic_order": "antiferromagnetic"}, "notes_on_the_results": {"notes": ["Of the sites that DFT relaxed, the cheapest is O1.", "Relaxing moves the nearest atoms: 1 Cu by 0.07 Å inwards; 2 Ir by 0.04 Å inwards.", "A learned potential (PET-OMat) gave DFT its first guesses, and found no other low minimum by pushing the atoms around this vacancy. Also relaxed: O2, 0.11 eV higher (its largest move is O's 0.09 Å); another O2, 0.13 eV higher (its largest move is O's 0.08 Å).", "The remaining notes are on the crystal's structure and ground state.", "In its magnetic order, a distortion strains the crystal by up to 0.4% and shifts atoms by up to 0.03 Å, which is averaged out in the structure that is given."]}, "run_times": {"this_property": ["The learned potential PET-OMat, relaxations of a supercell with a vacancy (107 atoms, 3 defect positions): 1.7 min on 16 vCPUs (AMD EPYC).", "r²SCAN relaxation in a fixed cell, 4 runs (18 k-points, spin-polarised): from 10 min (107 atoms, 6 steps) to 20 min (107 atoms, 7 steps) on 16 vCPUs (Intel Xeon), summing to 60 min.", "r²SCAN single point, 5 runs (spin-polarised): from 32 s (36 atoms, 54 k-points) to 12 min (107 atoms, 18 k-points) on 16 vCPUs (Intel Xeon), summing to 37 min.", "r²SCAN single point, 3 runs (107 atoms, 150 k-points, spin-polarised): 26 to 44 min each on 32 vCPUs, summing to 1.7 h.", "Together these used 80 vCPU-hours.", "Its runs, timed or not, include those on the perfect crystal, but not any shared ones behind its element's energy."]}}